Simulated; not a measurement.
{"formula": "Ti6IrPt5", "space_group": "C2/m", "property": "magnetic ground state among collinear orders", "method": {"name": "r²SCAN", "program": "dft", "known_error": "On metals with no moment on V to Ni or in an f shell in our tests, it told rightly whether a magnet has a net moment or is an antiferromagnet in 4 of 7, gave moments to 7 of 18 that have no magnetic order, and made weak magnets' moments several times too large. Its competing phases and elements may have used any of our builds. Put on one zero, their energies agreed within 0.13 meV per atom in nine of ten, but about one magnetic run in fifty ended in another state."}, "notes": ["The moments are spins alone, and a site's is that within a sphere whose radius is about 0.4 of its atom's shortest bond.", "A label such as Ti1 counts that element's sites, in the structure's order.", "The values with spin–orbit coupling rest on a further run, with no atom moved and the spins started along c. All the others leave it out.", "r²SCAN can give a metal moments that are too large, or that the real one lacks, and can choose the wrong order."], "caution": "Some of these results are doubtful; see the notes after them.", "structure": {"cell": {"a": 13.647, "b": 5.661, "c": 4.752, "beta": 92.55}, "sites": [["Ti", "4g", 0, 0.2471, 0], ["Ti", "8j", 0.164, 0.2482, 0.6661], ["Ir", "2c", 0, 0, 0.5], ["Pt", "2d", 0, 0.5, 0.5], ["Pt", "4i", 0.1683, 0, 0.169], ["Pt", "4i", 0.3328, 0, 0.8322]], "relaxed_in": "r²SCAN", "starting_structure": "a calculated one from the Alexandria database"}, "values": {"magnetic_order": "antiferromagnetic", "kind_of_order_is_decided_in_this_method": true, "net_moment_μB_per_formula_unit": 0.0, "site_moments_μB": {"Ti1": [0.58, -0.58], "Ti2": [0.54, -0.54]}, "with_spin_orbit": {"sizes_of_spin_moments_μB": {"Ti": 0.55}}, "without_it_on_the_same_k_points": {"sizes_of_spin_moments_μB": {"Ti": 0.55}}, "list_of_orders": [{"order": "the ground state's order (spins opposed in none of the Ti1–Ti1 pairs at 2.79 Å, none of the Ti1–Ti2 pairs at 2.80 Å, none of the Ti2–Ti2 pairs at 2.88 Å and all of the Ti1–Ti2 pairs at 3.81 Å)", "energy_meV_per_magnetic_atom": -10.9}, {"order": "spins opposed in none of the Ti1–Ti1 pairs at 2.79 Å, none of the Ti1–Ti2 pairs at 2.80 Å, all of the Ti2–Ti2 pairs at 2.88 Å and all of the Ti1–Ti2 pairs at 3.81 Å", "energy_meV_per_magnetic_atom": -4.3}, {"order": "spins opposed in none of the Ti1–Ti1 pairs at 2.79 Å, none of the Ti1–Ti2 pairs at 2.80 Å, all of the Ti2–Ti2 pairs at 2.88 Å and none of the Ti1–Ti2 pairs at 3.81 Å", "energy_meV_per_magnetic_atom": -0.3}, {"order": "parallel spins", "energy_meV_per_magnetic_atom": 0}, {"order": "spins opposed in all of the Ti1–Ti1 pairs at 2.79 Å, half of the Ti1–Ti2 pairs at 2.80 Å, all of the Ti2–Ti2 pairs at 2.88 Å and half of the Ti1–Ti2 pairs at 3.81 Å (0.2 to 0.5 μB on Ti)", "energy_meV_per_magnetic_atom": 21}]}, "ground_state": {"method": "r²SCAN", "program": "dft", "energy_above_hull_meV_per_atom": 21}, "notes_on_the_results": {"notes": ["By their coarse meshes of k-points, the list's energies can be several meV off.", "Spins are parallel out to 2.89 Å, and opposed in all of the Ti1–Ti2 pairs at 3.79 Å and in all of the Ti2–Ti2 pairs at 3.86 Å.", "This is the lowest state found from 27 collinear starts. The list's distances and energies, per Ti, are from rougher runs with fewer k-points, on the structure relaxed from parallel spins. With the two compared states relaxed and with the full k-points, this state lies 11.3 meV per Ti below parallel spins. The list leaves out further states, from +14.6 up."]}}